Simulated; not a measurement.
{"formula": "Cu3SiO4", "space_group": "I-42m", "property": "magnetic ground state among collinear orders", "method": {"name": "r²SCAN", "program": "dft", "known_error": "On oxides and halides that come out as metals without a U in our tests, it told rightly whether a magnet has a net moment or is an antiferromagnet in 25 of 44, and gave moments to 32 of 38 that have no magnetic order. Its competing phases and elements may have used any of our builds. Put on one zero, their energies agreed within 0.13 meV per atom in nine of ten, but about one magnetic run in fifty ended in another state."}, "notes": ["The moments are spins alone, and a site's is that within a sphere whose radius is about 0.4 of its atom's shortest bond.", "A label such as Cu1 counts that element's sites, in the structure's order.", "r²SCAN binds monovalent Cu in oxides too weakly against divalent Cu and the metal, by about 0.1 eV for each Cu atom in our test against measurement. So it makes Cu₂O unstable against CuO and Cu, though the real one is stable.", "Without a U, r²SCAN can turn an insulating oxide or halide with moments into a metal.", "r²SCAN can give a metal moments that are too large, or that the real one lacks, and can choose the wrong order."], "caution": "Some of these results are doubtful; see the notes after them.", "values": {"magnetic_order": "ferromagnetic", "kind_of_order_is_decided_in_this_method": false, "net_moment_μB_per_formula_unit": 1.0, "magnetisation_T": 0.13, "site_moments_μB": {"Cu1": 0.35, "Cu2": 0.23, "O": 0.05}, "spin_polarisation_at_fermi_level_percent": -100, "whole_band_gap_of_the_insulating_spin_eV": 0.54, "list_of_orders": [{"order": "parallel spins", "energy_meV_per_magnetic_atom": 0}, {"order": "spins opposed in half of the Cu1–Cu1 pairs at 4.44 Å and half at 5.45 Å (0.4 μB on only 1/3 of the Cu)", "energy_meV_per_magnetic_atom": 9.4}, {"order": "spins opposed in all of the Cu1–Cu1 pairs at 4.44 Å and half at 5.45 Å (0.4 μB on only 1/3 of the Cu)", "energy_meV_per_magnetic_atom": 11.9}, {"order": "spins opposed in none of the Cu1–Cu1 pairs at 4.44 Å and all at 5.45 Å (0.4 μB on only 1/3 of the Cu)", "energy_meV_per_magnetic_atom": 11.9}]}, "structure": {"cell": {"a": 4.44, "c": 8.912}, "sites": [["Cu", "2a", 0, 0, 0], ["Cu", "4d", 0, 0.5, 0.25], ["Si", "2b", 0, 0, 0.5], ["O", "8i", 0.2137, 0.2137, 0.3947]], "relaxed_in": "r²SCAN", "starting_structure": "a calculated one from the Open Quantum Materials Database"}, "ground_state": {"method": "r²SCAN", "program": "dft", "energy_above_hull_meV_per_atom": 144}, "notes_on_the_results": {"notes": ["By their coarse meshes of k-points, the list's energies can be several meV off.", "The polarisation is averaged over about 0.1 eV, and is negative since it favours the minority spin.", "The magnetic order is undecided, since the lowest states are too close to rank with confidence. One of them has opposed spins and no net moment, and the values are for another.", "This is the lowest state found from ten collinear starts. The list's distances and energies, per Cu, are from rougher runs with fewer k-points, on the structure relaxed from parallel spins. With the two compared states relaxed and with the full k-points, the best other state lies 2.7 meV per Cu higher. The list leaves out the state without moments, which lies at +37.", "The best other state, which lay at +9.4 meV per Cu in the rougher runs, has relaxed into a structure that differs from the ground state's by a strain of up to 2.1% and shifts of up to 0.18 Å. A start with parallel spins that is relaxed from there reaches no clearly lower form.", "The Cu ions lie on a symmetry axis and, by a rough count from the net moment, may have their d level partly filled, and no run started from a Jahn–Teller distortion that alternates from ion to ion. So r²SCAN could have missed a gap that needs such a distortion, or an order of the orbitals or charges.", "It is a half-metal, with its gap in the majority spin."]}}